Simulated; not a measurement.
{"formula": "YScGe2O7", "space_group": "C2", "property": "piezoelectric response", "method": {"name": "r²SCAN, from the Berry phases and stresses of strained cells, the Born charges and the vibrations at Γ, at 0 K", "program": "dft", "known_error": "In our tests of r²SCAN on three crystals like wurtzite, d₃₃ was 2 to 20% from the measured one, and a soft crystal's coefficients, or those whose electrons' and atoms' parts largely cancel, can be much further off."}, "notes": ["The coefficients are the independent ones of one domain, in Voigt's notation, with x along a and y in the plane of a and b. e is for a held strain, and d for a free crystal. Both change sign in the inverted crystal.", "The remaining notes are on the crystal's structure and ground state.", "The gap in r²SCAN is typically 20 to 30% too narrow, by our tests."], "structure": {"cell": {"a": 6.824, "b": 8.824, "c": 4.885, "beta": 101.49}, "sites": [["Y", "2a", 0, 0, 0], ["Sc", "2a", 0, 0.6088, 0], ["Ge", "4c", 0.2279, 0.292, 0.4137], ["O", "2b", 0, 0.2335, 0.5], ["O", "4c", 0.1023, 0.7995, 0.2692], ["O", "4c", 0.214, 0.4584, 0.2174], ["O", "4c", 0.2384, 0.6359, 0.7938]], "relaxed_in": "r²SCAN", "starting_structure": "a calculated one from the Alexandria database"}, "values": {"largest_longitudinal_e_C_per_m2": 1.19, "largest_longitudinal_d_pC_per_N": 24.4, "largest_shear_d_pC_per_N": 58.7, "size_of_hydrostatic_d_pC_per_N": 3.5, "largest_longitudinal_g_mV_m_per_N": 176, "largest_thickness_coupling_k2_percent": 7.6, "largest_shear_thickness_coupling_k2_percent": 33.2, "largest_clamped_film_e31f_C_per_m2": 1.64, "largest_harvesting_figure_GPa": 20.9, "e_C_per_m2": {"e14": 0.21, "e16": 0.24, "e21": -0.11, "e22": -0.44, "e23": -0.5, "e25": 0.13, "e34": -1.08, "e36": 0.41}, "d_pC_per_N": {"d14": 3.1, "d16": 2.9, "d21": 1.7, "d22": -3.1, "d23": -2.1, "d25": 4.0, "d34": -52.0, "d36": 37.7}, "elastic_constants_GPa": {"C11": 264, "C12": 98.8, "C13": 113, "C22": 175, "C23": 109, "C33": 205, "C44": 42.1, "C55": 74.1, "C66": 51.4, "C15": -4.9, "C25": 38.8, "C35": 18.3, "C46": 29.4}}, "ground_state": {"method": "r²SCAN", "program": "dft", "energy_above_hull_meV_per_atom": 7, "magnetic_order": "none"}, "notes_on_the_results": {"notes": ["The longitudinal e is largest in size along (x, y, z) = (−0.18, 0.63, 0.76), at −1.19 C/m². Of that, −0.01 comes from the electrons with the atoms held, and −1.18 from the atoms' shifts.", "A plate's most nearly longitudinal thickness vibration has a coupling k² of up to 7.6%, with the plate's normal along (x, y, z) = (−0.29, 0.68, 0.68). Along it, the static permittivity with the cell held is 11.1, and the stiffness against stretching is 157 GPa. A shear thickness vibration's k² is up to 33.2%, with the normal along (x, y, z) = (−0.45, 0.00, 0.89). Its motion is along (x, y, z) = (0.00, 1.00, 0.00), with an e of 1.07 C/m² in size and a stiffness at zero field of 20.5 GPa. The static permittivity along that normal is 12.7.", "In a film that its substrate holds in the plane, the transverse coefficient e₃₁,f, which is the charge on its faces for a stretch in the plane, is up to 1.64 C/m² in size, with the film's normal along (x, y, z) = (−0.62, 0.31, 0.72). With that normal, e₃₁,f is +1.64 C/m² for a stretch along (x, y, z) = (−0.27, 0.78, −0.57), against +0.64 for one across that. Of the +1.64, −0.08 comes from the electrons with the atoms held, and +1.72 from the atoms' shifts, to which the vibration at 126 cm⁻¹ (39% O, 29% Ge, 21% Y and 11% Sc, by kinetic energy) gives +0.90. The harvesting figure e₃₁,f²/ε is up to 20.9 GPa, with the normal along (x, y, z) = (−0.60, 0.36, 0.72), where e₃₁,f is 1.63 C/m² in size and the film's relative permittivity is 14.4.", "In size, the largest longitudinal d is 24.4 pC/N, along (x, y, z) = (−0.26, 0.59, 0.76). The largest voltage coefficient g of a plate with electrodes on its faces, which is d over the free crystal's permittivity, both along its normal, is 176 mV m/N, along (x, y, z) = (−0.27, 0.69, 0.67). The largest shear coefficient of any cut is 58.7 pC/N in size, with the field along (x, y, z) = (−0.31, 0.00, 0.95), and the shear in a plane that contains the field. The hydrostatic coefficient, which is the polarisation that an equal pressure on all sides gives, is 3.5 pC/N in size. For a field along the polar axis, in whichever sense gives the larger result, the least of the three principal strain coefficients is −2.6 pC/N."]}, "run_times": {"this_property": ["r²SCAN DFPT Γ-point phonons, permittivity and Born charges with their ground state (11 atoms, 75 k-points, further k-points of its own for the field's response): 18 s on 16 vCPUs (AMD EPYC).", "r²SCAN single point with Berry-phase polarisation, 9 runs (11 atoms, 5×5×5 k-mesh): 16 to 40 s each on 4 vCPUs (Intel Xeon), summing to 4.2 min.", "Together these used 22 vCPU-minutes."]}}